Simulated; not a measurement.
{"formula": "EuAgP", "space_group": "P6_3/mmc", "property": "band gap", "method": {"name": "HSE06, without phonons or spin–orbit coupling", "program": "dft", "known_error": "In our tests HSE06 and r²SCAN disagreed on which magnets are half-metals, as on Co₂MnSi and Co₂FeSi, and we have no test of one spin's gap against measurement."}, "notes": ["The run keeps the crystal's symmetry, so it could miss a gap that needs orbitals or charges to order.", "HSE06 exaggerates a metal's splitting of the spins, and can make a half-metal of one that really has no such gap, or no moments.", "The remaining notes are on the crystal's structure and ground state.", "r²SCAN can make the volume of a compound of divalent Eu 5% too small.", "r²SCAN can choose the wrong magnetic order in a metal."], "caution": "The crystal's structure or ground state is in some doubt; see the notes after the results.", "structure": {"cell": {"a": 4.375, "c": 8.009}, "sites": [["Eu", "2a", 0, 0, 0], ["Ag", "2c", "1/3", "2/3", 0.25], ["P", "2d", "1/3", "2/3", 0.75]], "relaxed_in": "r²SCAN", "starting_structure": "a measured one from the Crystallography Open Database"}, "values": {"band_gap_eV": 0.0, "gap_of_one_spin_eV": 1.03}, "ground_state": {"method": "r²SCAN", "program": "dft", "energy_above_hull_meV_per_atom": 0, "band_gap_eV": 0.0, "magnetic_order": "ferromagnetic"}, "notes_on_the_results": {"notes": ["The bands touch, cross or nearly do, so any gap is under 0.05 eV.", "The band edges aren't followed once the gap has closed, so how far the bands overlap or have crossed is unknown.", "It is a half-metal in HSE06: the minority spin has a gap of 1.03 eV, with the Fermi level about 0.5 eV above the gap's lower edge.", "In r²SCAN it is a half-metal too.", "The remaining notes are on the crystal's structure and ground state.", "r²SCAN puts europium's filled 4f states too high, which often closes a gap, and then makes its magnetic order unreliable. In that functional the crystal's electrons nearly fill whole bands, so the real one may well be a semiconductor."]}, "run_times": {"this_property": ["HSE06 single point with band energies, 2 runs (6 atoms, 144 k-points, bands at 4 k-points, spin-polarised): 1.8 to 1.9 min each on 16 vCPUs (AMD EPYC).", "PBEsol+U single point, 2 runs (6 atoms, 32 k-points, spin-polarised): 4 to 5 s each on 4 vCPUs (AMD EPYC).", "PBEsol+U search for the lowest filling of the orbitals (6 atoms, 32 k-points, spin-polarised, light settings): 6 s on 4 vCPUs (AMD EPYC).", "Together these used 59 vCPU-minutes."]}}